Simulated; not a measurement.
{"formula": "Ca2La", "space_group": "C2/m", "property": "relaxed structure and formation energy", "method": {"name": "r²SCAN", "program": "dft", "known_error": "On alloys and other crystals with few anions or none in our tests, it missed measured formation enthalpies by 0.05 eV per atom and volumes by 1.5% on average. Its competing phases and elements may have used any of our builds. Put on one zero, their energies agreed within 0.13 meV per atom in nine of ten, but about one magnetic run in fifty ended in another state."}, "notes": ["A learned potential took the relaxation's first steps, and DFT finished it. No distortion of lower symmetry was looked for, except any that an order of spins or orbitals brings, so the crystal may be unstable against one.", "The hull is built from a list of measured and predicted phases of these elements, in the same method. Most of those were relaxed by a learned potential and then loosely by DFT, which in a few left the potential's cell as it was.", "The states at the Fermi level are averaged over about 0.1 eV.", "A label such as Ca1 counts that element's sites, in the structure's order.", "The formation energy is relative to fcc Ca and double hcp La.", "r²SCAN can give a metal moments that are too large, or that the real one lacks, and can choose the wrong order."], "caution": "Some of these results are doubtful; see the notes after them.", "values": {"formation_energy_eV_per_atom": 0.026, "energy_above_hull_meV_per_atom": 26, "cohesive_energy_eV_per_atom": 2.67, "band_gap_eV": 0.0, "states_at_fermi_level_per_eV_per_atom": 0.83, "unenhanced_sommerfeld_coefficient_mJ_per_K2_per_mol_of_atoms": 1.96, "density_g_per_cm3": 2.93, "volume_Å3_per_atom": 41.35, "magnetic_order": "antiferromagnetic", "kind_of_order_is_decided_in_this_method": false, "net_moment_μB_per_formula_unit": 0.0, "dimensions_of_bonding": 3, "is_polar": false, "nearest_neighbours_Å": {"La–La": 3.65, "Ca–Ca": 3.8}, "neighbours": {"Ca1": "7 Ca at 3.80 to 3.96 Å and 5 La (1 at 3.84, 2 at 3.88 and 2 at 3.97 Å) [anticuboctahedron]", "Ca2": "9 Ca at 3.81 to 3.99 Å and 3 La (1 at 3.91 and 2 at 3.97 Å) [anticuboctahedron]", "La": "4 La (2 at 3.65 and 2 at 3.81 Å) and 8 Ca at 3.84 to 3.97 Å [anticuboctahedron]"}, "lowest_mixture_of_other_formulas": [{"formula": "Ca", "share_of_atoms": 0.667}, {"formula": "La", "share_of_atoms": 0.333}], "energy_above_that_mixture_meV_per_atom": 26}, "structure": {"cell": {"a": 14.507, "b": 3.809, "c": 9.233, "beta": 103.41}, "sites": [["Ca", "4i", 0.0297, 0, 0.31], ["Ca", "4i", 0.3597, 0, 0.9769], ["La", "4i", 0.3007, 0, 0.3688]], "relaxed_in": "r²SCAN", "before_relaxation": {"source": "a calculated one from the Alexandria database", "space_group": "C2/m", "cell": {"a": 14.274, "b": 3.771, "c": 9.157, "beta": 104.33}, "sites": [["Ca", "4i", 0.0243, 0, 0.3109], ["Ca", "4i", 0.3603, 0, 0.9753], ["La", "4i", 0.2937, 0, 0.3735]]}}, "notes_on_the_results": {"notes": ["Another structure of this formula, one from Alexandria in space group Cmcm, lies 10 meV per atom below the crystal. That structure has a formation energy of 0.016 eV per atom and 41.0 Å³ per atom, and is listed with 6 atoms in its primitive cell. On its own mesh of k-points, that structure's gap is zero in r²SCAN.", "The magnetic order is undecided, since the lowest states are too close to rank with confidence."]}, "run_times": {"relaxation_and_ground_state": ["The learned potential PET-MAD, first guess at the structure, which DFT may not use (6 atoms): 15 s on 4 vCPUs (AMD EPYC).", "r²SCAN single point, 6 runs (6 atoms): from 20 s (144 k-points, light settings) to 2.5 min (144 k-points, spin-polarised, light settings) on 4 vCPUs (Intel Xeon), summing to 7.0 min.", "r²SCAN single point, 8 runs (12 atoms, spin-polarised, light settings): from 9 s (81 k-points) to 43 s (80 k-points) on 16 vCPUs, summing to 3.3 min.", "r²SCAN relaxation, 6 runs (spin-polarised): from 26 s (12 atoms, 90 k-points, 6 steps) to 87 s (12 atoms, 90 k-points, 7 steps) on 16 vCPUs, summing to 5.5 min.", "r²SCAN single point with band energies (12 atoms, 216 k-points, bands at 147 k-points, spin-polarised): 64 s on 16 vCPUs (Intel Xeon).", "Together these used 3.1 vCPU-hours."]}}